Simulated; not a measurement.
{"formula": "SrLa2SnN4", "space_group": "Cmcm", "property": "orbital make-up of the electronic states", "method": {"name": "r²SCAN, with Löwdin's projections of the states", "program": "our DFT code", "known_error": "In our tests on 61 crystals, our DFT code and VASP agreed within 0.05 eV on a centre and 1 point on a share nine times in ten, but another choice of orbitals often changes a share by 10 to 60% of itself, and typically moves a centre by 0.1 eV, or by 0.3 for an early metal's d and 0.7 for a metal's p."}, "notes": ["Our DFT code projects the states on free atoms' orbitals, made orthogonal by Löwdin's method, and our own script averages over energy, so counts and shares are approximate.", "A shell's centre is the mean energy of the middle 80% of its filled states, over all its element's atoms, and its marks are the means around their 10% and 90% points. Its count includes its share of the bonds, so a formally empty shell has one too.", "What a shell has below the lowest energy that is counted, as in the 2s bands of N, O and F, is left out, so its count can be short.", "Energies are from the valence-band top, and states are counted down to −12 eV, or −17 for Sn 5s. A shell may have gaps between its marks, so its centre is a mean and needn't be a level. Weight in a distant band can pull a mark far out, and the centre too.", "The shares of the highest filled and the lowest empty state are means over any states that are degenerate with them. Those within 0.3 eV can differ, since a flatter band nearby can outweigh that state.", "The rest of the states lies in shells that aren't named, such as most elements' outer s, or in no orbital, as between the atoms. At the lowest empty state it is so large that the named shells are a poor description. Most metals' empty p shells aren't projected on, so their neighbours' counts and shares take in part of that weight.", "The empty d shell of Sr is projected on for the shares, and not for the counts.", "The d shells of Sr and La are wide enough to take in part of the neighbours' states, so their weight in the filled states can be too high.", "The f shell of La is empty in the free atom, so its count is mixed in from other states, and its weight in the filled states depends much on the projection.", "These states are calculated without spin–orbit coupling, which would split Sn 5p."], "values": {"filled_shells": {"La 5d": {"electrons_per_atom": 1.5, "centre_eV": -2.07, "lower_mark_eV": -6.2, "upper_mark_eV": -0.7}, "La 4f": {"electrons_per_atom": 0.2, "centre_eV": -1.24, "lower_mark_eV": -4.3, "upper_mark_eV": -0.4}, "Sn 5s": {"electrons_per_atom": 1.0, "centre_eV": -8.34, "lower_mark_eV": -15.1, "upper_mark_eV": -5.5}, "Sn 5p": {"electrons_per_atom": 1.2, "centre_eV": -3.38, "lower_mark_eV": -4.7, "upper_mark_eV": -2.3}, "N 2p": {"electrons_per_atom": 4.2, "centre_eV": -1.79, "lower_mark_eV": -3.9, "upper_mark_eV": -0.5}}, "shares_within_0.3_eV_of_the_valence_band_top_percent": {"N 2p": 77, "La 5d": 8, "Sr 4d": 3, "La 4f": 2, "the rest": 9}, "shares_within_0.3_eV_of_the_conduction_band_bottom_percent": {"N 2p": 21, "Sn 5p": 16, "Sn 5s": 12, "La 5d": 10, "Sr 4d": 3, "La 4f": 2, "the rest": 36}, "shares_of_the_highest_filled_state_percent": {"N 2p": 79, "Sr 4d": 6, "La 5d": 5, "La 4f": 1, "the rest": 9}, "shares_of_the_lowest_empty_state_percent": {"Sn 5p": 16, "N 2p": 16, "Sn 5s": 12, "La 5d": 9, "La 4f": 2, "Sr 4d": 1, "the rest": 44}}, "structure": {"cell": {"a": 3.638, "b": 12.597, "c": 12.733}, "sites": [["Sr", "4c", 0, 0.1053, 0.25], ["La", "8f", 0, 0.3707, 0.0334], ["Sn", "4c", 0, 0.837, 0.25], ["N", "4a", 0, 0, 0], ["N", "4c", 0, 0.4331, 0.25], ["N", "8f", 0, 0.2617, 0.6224]], "relaxed_in": "r²SCAN", "starting_structure": "a calculated one from the Alexandria database"}, "ground_state": {"method": "r²SCAN", "program": "our DFT code", "energy_above_hull_meV_per_atom": 73, "magnetic_order": "none"}, "notes_on_the_results": {"notes": ["The remaining notes are on the crystal's structure and ground state.", "At its size, the gap in r²SCAN is typically 20 to 40% too narrow, by our tests, and can be under half the real one."]}, "run_times": {"this_property": ["Our DFT code, r²SCAN single point with density of states, 2 runs (16 atoms, 243 k-points, 1,280-point k-mesh for the density of states): 45 to 57 s each on 16 vCPUs (AMD EPYC).", "Of these, the runs added for the analysis of the shells (methods run: r²SCAN) used 15 vCPU-minutes.", "Of these, the runs added for the analysis of the band edges (methods run: r²SCAN) used 12 vCPU-minutes.", "A calculation may also rest on runs that weren't added for it."]}}